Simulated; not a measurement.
{"formula": "Rb2OsO3", "space_group": "P6_3/m", "property": "Mössbauer parameters", "of": {"nucleus": "189Os"}, "method": {"name": "r²SCAN+rVV10", "program": "dft", "known_error": "These runs use the DFT code's usual PAW data, as the ground state did."}, "notes": ["The parameters are for atoms at rest. Velocities are for the γ ray of 36.2 keV. The coupling is eQVzz, for the ground level's tabulated quadrupole moment Q of +860 mb (Stone, IAEA, INDC(NDS)-0833, 2021).", "The hyperfine field rests on the calculated magnetic order, leaves out its orbital and dipolar parts, which can be as large, and isn't given as a value. It has hardly been tested at this nucleus, and may be several times off.", "The isomer shift is against a source of ¹⁸⁹Ir, from the density at the nucleus by a straight line that is fitted to the measured shifts of 5 sites. So few sites, none of them in an alloy, make the known error itself unsure, and three of them are complex ions, which we calculated in salts of our own choice. We haven't compared this nucleus's calculated couplings with measured ones.", "Spin–orbit coupling is left out, which can move the gradients at and beside Os. In our tests it moved some heavy elements' by next to nothing, and Bi's in Bi₂Se₃ by over half.", "The gradients are those of the magnetic state, whose order, uneven filling of the orbitals or slight distortion can give a site a gradient or an asymmetry that the structure's symmetry forbids.", "The gradient at Os depends on how its open d shell is filled, which spin–orbit coupling, left out here, can change. In our tests on four salts of Fe with nearly degenerate d orbitals, the splittings were mostly 1.6 to 3 times too large.", "The remaining notes are on the crystal's structure and ground state.", "Without a U, the gap in r²SCAN+rVV10 of a compound with moments on an open d shell can be several times too narrow.", "With spin–orbit coupling a gap in r²SCAN+rVV10 is usually too narrow, so it needn't be nearer the real one than the gap without.", "The magnetic orders were compared without spin–orbit coupling, which is strong on Os, and can change which is lowest.", "r²SCAN+rVV10 can choose the wrong magnetic order, or give one to a crystal that really has none."], "structure": {"cell": {"a": 6.592, "c": 7.493}, "sites": [["Rb", "2b", 0, 0, 0], ["Rb", "2c", "1/3", "2/3", 0.25], ["Os", "2d", "2/3", "1/3", 0.25], ["O", "6h", 0.365, 0.1144, 0.25]], "relaxed_in": "r²SCAN+rVV10", "starting_structure": "a calculated one, made by putting other elements into a structure from the Materials Project or the Crystallography Open Database and relaxing it with the learned potential PET-OMat"}, "values": {"sites": {"Os": {"isomer_shift_mm_per_s": -2.73, "quadrupole_coupling_mm_per_s": 5.17, "Vzz_1e21_V_per_m2": 7.26, "asymmetry": 0, "Vzz_axis": "along c", "contact_hyperfine_field_T": null}}}, "ground_state": {"method": "r²SCAN+rVV10", "program": "dft", "energy_above_hull_meV_per_atom": 64, "magnetic_order": "antiferromagnetic"}, "notes_on_the_results": {"notes": ["At Os the calculation gives a contact hyperfine field of size 11.5 T.", "By Löwdin's projections in the DFT code, Os's d orbitals hold 6.06 electrons, and dxy + dx²−y² − (dxz + dyz)/2 − dz² is −1.08, with z along the axis of Vzz. These counts move charge from anions to cations, so they compare only between sites with like neighbours, and to about 0.03 electron. A positive imbalance makes Vzz more positive, but uneven p orbitals, which aren't counted, often outweigh it."]}, "run_times": {"this_property": ["r²SCAN+rVV10 single point with electric field gradients (12 atoms, 180 k-points, spin-polarised): 2.4 min on 4 vCPUs (Intel Xeon).", "r²SCAN+rVV10 single point (12 atoms, 180 k-points, spin-polarised): 32 s on 16 vCPUs (Intel Xeon).", "Together these used 18 vCPU-minutes."]}}